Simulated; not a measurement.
{"formula": "Y3Mg2Au3Sn", "space_group": "Amm2", "property": "relaxed structure and formation energy", "method": {"name": "r²SCAN", "program": "our DFT code", "known_error": "On alloys and other crystals with few anions or none in our tests, it missed measured formation enthalpies by 0.05 eV per atom and volumes by 1.5% on average. Its competing phases and elements may have used any of our builds. Put on one zero, their energies agreed within 0.13 meV per atom in nine of ten, but about one magnetic run in fifty ended in another state."}, "notes": ["A learned potential took the relaxation's first steps, and DFT finished it. No distortion of lower symmetry was looked for, except any that an order of spins or orbitals brings, so the crystal may be unstable against one.", "The values with spin–orbit coupling rest on a further run, with no atom moved. All the others leave it out. In our tests on six compounds, our DFT code and VASP differed by 0.01 eV per atom on average in the coupling's effect on the formation energy.", "The hull is built from a list of measured and predicted phases of these elements, in the same method. Most of those were relaxed by a learned potential and then loosely by DFT, which in a few left the potential's cell as it was.", "In our tests the cohesive energies of 22 transition metals missed by 0.4 eV per atom on average, and a compound carries its elements' errors in proportion.", "The states at the Fermi level are averaged over about 0.1 eV.", "A label such as Y1 counts that element's sites, in the structure's order.", "The formation energy is relative to hcp Y (ferromagnetic in r²SCAN, unlike the real metal; the moments lower that metal by about 40 meV per Y atom), hcp Mg, fcc Au and grey Sn.", "Our list of phases has no other structure of this formula, so none was compared.", "r²SCAN puts grey tin, the reference for Sn, about 0.1 eV per atom too far below white tin, the metal (against the real difference in Mehl et al., arXiv:2010.07168). So a metal's formation energy can be about 0.1 eV too high for each Sn atom, as our fit to measured intermetallics also finds, with a wide scatter. That changes its energy above the hull only where elemental Sn is a competing phase."], "values": {"formation_energy_eV_per_atom": -0.821, "energy_above_hull_meV_per_atom": 0, "cohesive_energy_eV_per_atom": 4.08, "band_gap_eV": 0.0, "states_at_fermi_level_per_eV_per_atom": 0.47, "unenhanced_sommerfeld_coefficient_mJ_per_K2_per_mol_of_atoms": 1.11, "density_g_per_cm3": 8.34, "volume_Å3_per_atom": 22.68, "magnetic_order": "none", "formation_energy_with_spin_orbit_eV_per_atom": -0.848, "band_gap_with_spin_orbit_eV": 0.0, "states_at_fermi_level_with_spin_orbit_per_eV_per_atom": 0.47, "dimensions_of_bonding": 3, "is_polar": true, "nearest_neighbours_Å": {"Mg–Au": 2.75, "Au–Sn": 2.93, "Y–Au": 2.99}, "neighbours": {"Y1": "5 Au (1 at 2.99 and 4 at 3.09 Å), 2 Sn at 3.29 Å and 4 Mg at 3.44 Å", "Y2": "5 Au (2 at 3.06, 1 at 3.10 and 2 at 3.14 Å), 4 Mg (2 at 3.34 and 2 at 3.42 Å) and 2 Sn at 3.35 Å", "Mg": "4 Au (2 at 2.75, 1 at 2.83 and 1 at 2.84 Å), 1 Mg at 3.15 Å, 1 Sn at 3.22 Å and 6 Y (2 at 3.34, 2 at 3.42 and 2 at 3.44 Å)", "Au1": "4 Mg at 2.75 Å, 2 Sn at 2.93 Å and 3 Y (1 at 2.99 and 2 at 3.10 Å)", "Au2": "2 Mg at 2.83 and 2.84 Å, 1 Sn at 2.94 Å and 6 Y (2 at 3.06, 2 at 3.09 and 2 at 3.14 Å)", "Sn": "4 Au (2 at 2.93 and 2 at 2.94 Å), 2 Mg at 3.22 Å and 6 Y (2 at 3.29 and 4 at 3.35 Å) [distorted cuboctahedron]"}, "shortest_distances_of_other_pairs_Å": {"Y–Y": 3.85}, "lowest_mixture_of_other_formulas": [{"formula": "YMgAu", "space_group": "P-62m", "share_of_atoms": 0.667, "formation_energy_eV_per_atom": -0.738, "structure_is_from": "the Materials Project"}, {"formula": "YAuSn", "space_group": "F-43m", "share_of_atoms": 0.333, "formation_energy_eV_per_atom": -0.963, "structure_is_by_analogy": true}], "energy_above_that_mixture_meV_per_atom": -8}, "structure": {"cell": {"a": 4.218, "b": 12.82, "c": 7.551}, "sites": [["Y", "2a", 0, 0, 0], ["Y", "4d", 0, 0.2017, 0.3769], ["Mg", "4e", 0.5, 0.123, 0.7068], ["Au", "2a", 0, 0, 0.6036], ["Au", "4e", 0.5, 0.1705, 0.0738], ["Sn", "2b", 0.5, 0, 0.3347]], "relaxed_in": "r²SCAN", "before_relaxation": {"source": "a guess, made by putting other elements into another crystal's structure, and relaxing or resizing it with learned potentials", "space_group": "Amm2", "cell": {"a": 4.212, "b": 12.847, "c": 7.56}, "sites": [["Y", "2a", 0, 0, 0], ["Y", "4d", 0, 0.2032, 0.3748], ["Mg", "4e", 0.5, 0.1229, 0.705], ["Au", "2a", 0, 0, 0.6013], ["Au", "4e", 0.5, 0.1717, 0.0726], ["Sn", "2b", 0.5, 0, 0.3343]]}}, "notes_on_the_results": {"notes": ["The YAuSn in the mixture lies 51 meV per atom below a measured form, which is in space group P6_3mc (COD 1510305).", "The relaxed crystal is itself among the listed phases, one built by analogy with a form of Ce₃Mg₂Au₃In.", "No lower state came from starting with parallel or opposed spins."]}, "run_times": {"relaxation_and_ground_state": ["The learned potential PET-MAD, first guess at the structure, which DFT may not use (9 atoms): 12 s on 4 vCPUs (Intel Xeon).", "Our DFT code, r²SCAN single point, 9 runs (9 atoms): from 14 s (150 k-points, light settings) to 34 s (432 k-points) on 4 vCPUs (AMD EPYC), summing to 3.5 min.", "Our DFT code, r²SCAN single point, 3 runs (18 atoms, spin-polarised, light settings): from 18 s (75 k-points) to 23 s (90 k-points) on 16 vCPUs (AMD EPYC), summing to 60 s.", "Our DFT code, r²SCAN relaxation (9 atoms, 180 k-points, 5 steps): 13 s on 16 vCPUs (AMD EPYC).", "Our DFT code, r²SCAN single point with band energies (9 atoms, 224 k-points, bands at 196 k-points): 16 s on 16 vCPUs (AMD EPYC).", "Our DFT code, r²SCAN single point with density of states (9 atoms, 96 k-points, 768-point k-mesh for the density of states): 12 s on 16 vCPUs (AMD EPYC).", "Our DFT code, r²SCAN+SOC single point with density of states (9 atoms, 96 k-points, 768-point k-mesh for the density of states): 36 s on 16 vCPUs (AMD EPYC).", "Together these used 52 vCPU-minutes."]}}